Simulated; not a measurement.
{"formula": "Nb3Ge", "space_group": "Pm-3n", "property": "relaxed structure and ground state", "method": {"name": "vdW-DF3-opt2", "program": "VASP 6.6.1", "in_general": "The crystal is relaxed with density functional theory in VASP, a plane-wave PAW code, using vdW-DF3-opt2, a nonlocal van der Waals functional, with spin. DFT starts from a learned potential's guess (PET-MAD or PET-OMat) where that lies near the starting structure, and from the starting structure too where the guess goes far. A few collinear magnetic orders are tried wherever a moment survives, and the relaxation keeps the starting symmetry unless such an order lowers it. All this is at 0 K, for perfectly ordered crystals, without zero-point energy, spin–orbit coupling or a Hubbard U. VASP gives the energies, forces and stresses, and our own optimiser moves the atoms and the cell, with the stress corrected for the finite cutoff."}, "values": {"volume_Å3_per_atom": 16.87, "density_g_per_cm3": 8.65, "formation_energy_eV_per_atom": -0.287, "band_gap_eV": 0.0, "magnetic_order": "none"}, "structure": {"cell": {"a": 5.129}, "sites": [["Nb", "6c", 0.25, 0, 0.5], ["Ge", "2a", 0, 0, 0]], "relaxed_in": "vdW-DF3-opt2", "starting_structure": "a calculated one from the Materials Project", "before_relaxation": {"space_group": "Pm-3n", "cell": {"a": 5.172}, "sites": [["Nb", "6c", 0.25, 0, 0.5], ["Ge", "2a", 0, 0, 0]]}}, "notes_on_the_results": {"notes": ["Relaxed Nb₃Ge: space group Pm-3n, 8 atoms in the primitive cell, 16.87 Å³ per atom, 8.65 g/cm³", "Neighbours: Nb has 10 Nb (2 at 2.56 and 8 at 3.14 Å) and 4 Ge at 2.87 Å. Ge has 12 Nb at 2.87 Å [icosahedron].", "Formation energy: −0.287 eV per atom, from bcc Nb (space group Im-3m) and Ge (space group Fd-3m).", "Magnetism: no moments. No lower state came from starting with parallel or opposed spins.", "Band gap (vdW-DF3-opt2): none, so it is a metal. The density of states at the Fermi level, averaged over about 0.1 eV, is 1.75 per eV per atom."]}, "run_times": {"this_calculation": ["VASP, vdW-DF3-opt2 single point, 6 runs (8 atoms): from 27 s (256 k-points, light settings) to 1.8 min (256 k-points, spin-polarised, light settings) on 16 vCPUs, summing to 6.0 min.", "VASP, vdW-DF3-opt2 single point, 3 runs (16 atoms, 128 k-points, spin-polarised, light settings): 2.4 to 3.1 min each on 32 vCPUs, summing to 8.6 min.", "The learned potential PET-OMat, finite-difference Hessian to precondition DFT's relaxation (8 atoms): 8 s on 4 vCPUs (AMD EPYC).", "VASP, vdW-DF3-opt2 relaxation (8 atoms, 128 k-points, 3 steps): 2.4 min on 16 vCPUs (AMD EPYC).", "VASP, vdW-DF3-opt2 single point with band energies (8 atoms, 500 k-points, bands at 44 k-points): 2.4 min on 16 vCPUs (AMD EPYC).", "Together these used 7.4 vCPU-hours."]}}